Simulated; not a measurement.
{"formula": "Zr2FeIr", "space_group": "Fm-3m", "property": "magnetic ground state among collinear orders", "method": {"name": "r²SCAN", "program": "dft", "known_error": "On metals of V to Ni other than oxides and halides in our tests, it told rightly whether a magnet has a net moment or is an antiferromagnet in 82 of 96, made strong magnets' net moments 14% too large on average, and gave moments to 13 of 22 that have no magnetic order. Its competing phases and elements may have used any of our builds. Put on one zero, their energies agreed within 0.13 meV per atom in nine of ten, but about one magnetic run in fifty ended in another state."}, "notes": ["The moments are spins alone, and a site's is that within a sphere whose radius is about 0.4 of its atom's shortest bond.", "The values with spin–orbit coupling rest on a further run, with no atom moved and the spins started along c. All the others leave it out.", "The polarisation is averaged over about 0.1 eV.", "Moments that are too large can reverse the polarisation's sign, as they do in iron.", "r²SCAN puts the magnetic metals Cr, Fe and Co too low in energy beside many of their compounds, so one that has been made can seem unstable, most of all where that element is among its competing phases.", "In our tests r²SCAN made most magnetic metals' net moments too large, a few by over half. A weak moment can be several times too large, and even a large one may not be real."], "caution": "Some of these results are doubtful; see the notes after them.", "values": {"magnetic_order": "ferromagnetic", "kind_of_order_is_decided_in_this_method": true, "net_moment_μB_per_formula_unit": 1.1, "magnetisation_T": 0.19, "site_moments_μB": {"Zr": -0.28, "Fe": 1.98, "Ir": 0.2}, "spin_polarisation_at_fermi_level_percent": 72, "with_spin_orbit": {"sizes_of_spin_moments_μB": {"Zr": 0.27, "Fe": 1.99, "Ir": 0.18}, "net_spin_moment_μB_per_formula_unit": 1.11}, "without_it_on_the_same_k_points": {"sizes_of_spin_moments_μB": {"Zr": 0.28, "Fe": 1.98, "Ir": 0.2}, "net_spin_moment_μB_per_formula_unit": 1.1}, "list_of_orders": [{"order": "parallel spins", "energy_meV_per_magnetic_atom": 0}, {"order": "spins opposed in 2/3 of the Fe–Fe pairs at 4.60 Å and none at 6.51 Å", "energy_meV_per_magnetic_atom": 7.4}, {"order": "spins opposed in 1/3 of the Fe–Fe pairs at 4.60 Å and 1/3 at 6.51 Å", "energy_meV_per_magnetic_atom": 58}, {"order": "spins opposed in 2/3 of the Fe–Fe pairs at 4.60 Å and 1/3 at 6.51 Å", "energy_meV_per_magnetic_atom": 73}]}, "structure": {"cell": {"a": 6.511}, "sites": [["Zr", "8c", 0.25, 0.25, 0.25], ["Fe", "4a", 0, 0, 0], ["Ir", "4b", 0.5, 0.5, 0.5]], "relaxed_in": "r²SCAN", "starting_structure": "a calculated one from the Alexandria database"}, "ground_state": {"method": "r²SCAN", "program": "dft", "energy_above_hull_meV_per_atom": 59}, "notes_on_the_results": {"notes": ["By their coarse meshes of k-points, the list's energies can be several meV off.", "The opposed moments on Zr are too small to count in the order's name, and over 0.5 μB they would make it ferrimagnetic.", "This is the lowest state found from nine collinear starts. The list's distances and energies, per Fe, are from rougher runs with fewer k-points, on the structure relaxed from parallel spins. With the two compared states relaxed and with the full k-points, the best other state lies 17.7 meV per Fe higher. The list leaves out further states, from +145 up."]}}